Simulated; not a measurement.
{"formula": "C24H34N2O10", "space_group": "P-1", "property": "effective masses", "method": {"name": "r²SCAN+rVV10 without spin–orbit coupling or phonons, as the bare bands' conductivity masses, averaged over each edge's carriers at 300 K", "program": "The DFT code and BoltzTraP2 26.3.1"}, "notes": ["A carrier's mass is the harmonic mean over directions.", "The distance to the next band is the least at one k-point, among the states within 0.1 eV of the edge.", "A density-of-states mass gives the effective density of states at 300 K, and can lie under the conductivity mass where a band isn't parabolic.", "Values are capped at 50 mₑ. A heavier mass is only rough, and the interpolation's noise can make it far too light.", "Coordinates of k are in the reciprocal axes of the conventional cell.", "The remaining notes are on the crystal's structure and ground state.", "In a crystal of molecules, the gap in r²SCAN+rVV10 was typically 35 to 45% narrower than by G₀W₀ in our tests."], "caution": "Some of these results are doubtful; see the notes after them.", "structure": {"cell": {"a": 6.762, "b": 8.233, "c": 11.47, "alpha": 100.48, "beta": 99.74, "gamma": 100.6}, "sites": [["C", "2i", 0.0987, 0.1717, 0.307], ["C", "2i", 0.1681, 0.0808, 0.4019], ["C", "2i", 0.211, 0.6365, 0.3881], ["C", "2i", 0.2264, 0.8172, 0.4435], ["C", "2i", 0.2489, 0.1625, 0.5236], ["C", "2i", 0.2677, 0.8729, 0.0467], ["C", "2i", 0.2812, 0.2642, 0.2638], ["C", "2i", 0.2794, 0.3806, 0.8616], ["C", "2i", 0.3082, 0.8957, 0.5639], ["C", "2i", 0.3187, 0.0668, 0.6045], ["C", "2i", 0.3899, 0.9584, 0.9678], ["C", "2i", 0.3931, 0.446, 0.9923], ["H", "2i", -0.008, 0.0818, 0.2304], ["H", "2i", -0.0069, 0.7716, 0.0559], ["H", "2i", 0.0165, 0.2637, 0.3454], ["H", "2i", 0.0552, 0.5774, 0.3363], ["H", "2i", 0.0839, 0.8513, 0.2821], ["H", "2i", 0.2275, 0.3365, 0.1992], ["H", "2i", 0.2516, 0.5667, 0.4572], ["H", "2i", 0.3146, 0.6269, 0.3247], ["H", "2i", 0.2881, 0.3683, 0.6486], ["H", "2i", 0.2986, 0.518, 0.0404], ["H", "2i", 0.3084, 0.0497, 0.9348], ["H", "2i", 0.3587, 0.1735, 0.2193], ["H", "2i", 0.3639, 0.8217, 0.6259], ["H", "2i", 0.3925, 0.3518, 0.3393], ["H", "2i", 0.3846, 0.8626, 0.8866], ["H", "2i", 0.399, 0.3378, 0.0345], ["H", "2i", 0.384, 0.127, 0.6989], ["O", "2i", 0.0718, 0.813, 0.9941], ["O", "2i", 0.1153, 0.2665, 0.8416], ["O", "2i", 0.2534, 0.3269, 0.5555], ["O", "2i", 0.3418, 0.8606, 0.1488], ["O", "2i", 0.3512, 0.4415, 0.781], ["N", "2i", 0.1595, 0.9141, 0.3694]], "relaxed_in": "r²SCAN+rVV10", "starting_structure": "a measured one from the Crystallography Open Database"}, "values": {"electron_mass_mₑ": "over 50", "electron_masses_by_direction_mₑ": {"at 7° from a": "over 50", "at 7° from the normal to the ab plane": "over 50", "at 12° from b": "over 50"}, "electron_density_of_states_mass_mₑ": 21, "effective_density_of_conduction_states_at_300_K_per_cm3": 2.3e+21, "conduction_bottom_at": "near k = (0.33, 0.06, 0.09)", "distance_to_the_next_conduction_band_eV": 0.21, "hole_mass_mₑ": 14, "hole_masses_by_direction_mₑ": {"along a": 5.0, "at 14° from the normal to the ac plane": "over 50", "at 17° from c": "over 50"}, "hole_density_of_states_mass_mₑ": 11, "effective_density_of_valence_states_at_300_K_per_cm3": 9e+20, "valence_top_at": "zone-boundary point k = (0.5, −0.5, 0)", "distance_to_the_next_valence_band_eV": 0.34}, "ground_state": {"method": "r²SCAN+rVV10", "program": "dft", "energy_above_hull_meV_per_atom": 124, "magnetic_order": "none"}, "notes_on_the_results": {"notes": ["Electrons, whose edge lies at a point near k = (0.33, 0.06, 0.09): 180 mₑ at 7° from a, 400 at 7° from the normal to the ab plane and 690 at 12° from b, with a harmonic mean of 310. Their density-of-states mass, with all bands and valleys, is 20.5 mₑ. At the edge's own wavevector, the next band lies 0.25 eV higher. Among the states within 0.1 eV of the edge, that vertical distance falls to about 0.21 eV.", "Holes, whose edge lies at the zone-boundary point k = (0.5, −0.5, 0): 5.00 mₑ along a, 170 at 14° from the normal to the ac plane and 410 at 17° from c, with a harmonic mean of 14.4. Their density-of-states mass, with all bands and valleys, is 10.9 mₑ. At the edge's own wavevector, the next band lies 0.63 eV lower. Among the states within 0.1 eV of the edge, that vertical distance falls to about 0.34 eV.", "HSE06 puts the conduction bottom at zone-boundary point k = (0.5, −0.5, 0), so the electrons' masses may differ from these.", "The remaining notes are on the crystal's structure and ground state.", "The crystal's relaxation moved far from the starting structure.", "Its volume ends 9% smaller and its cell's a ends 7% shorter than in the measured structure from which it began. The calculation leaves out thermal and zero-point expansion."], "on_the_method": {"known_error": "We have no test on crystals of molecules or on bands as narrow as its electrons' and holes', whose masses depend strongly on the functional, and whose real carriers often hop as small polarons."}}, "run_times": {"this_property": ["r²SCAN+rVV10 single point with band energies, 5 runs (70 atoms, 16 k-points): from 6 s (bands at 1 k-point) to 57 s (bands at 320 k-points) on 16 vCPUs, summing to 2.8 min.", "BoltzTraP2, band interpolation and Boltzmann transport (70 atoms, 4 bands, 137 irreducible k-points): 3 s on 4 vCPUs (AMD EPYC).", "Together these used 44 vCPU-minutes."]}}